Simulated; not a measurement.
{"formula": "C5H4INO", "space_group": "Pna2_1", "property": "orbital make-up of the electronic states", "method": {"name": "r²SCAN+rVV10, with Löwdin's projections of the states", "program": "our DFT code", "known_error": "In our tests on 61 crystals, our DFT code and VASP agreed within 0.05 eV on a centre and 1 point on a share nine times in ten, but another choice of orbitals often changes a share by 10 to 60% of itself, and typically moves a centre by 0.1 eV, or by 0.3 for an early metal's d and 0.7 for a metal's p."}, "notes": ["Our DFT code projects the states on free atoms' orbitals, made orthogonal by Löwdin's method, and our own script averages over energy, so counts and shares are approximate.", "A shell's centre is the mean energy of the middle 80% of its filled states, over all its element's atoms, and its marks are the means around their 10% and 90% points. Its count includes its share of the bonds, so a formally empty shell has one too.", "Energies are from the valence-band top, and states are counted down to −12 eV. A shell may have gaps between its marks, so its centre is a mean and needn't be a level. Weight in a distant band can pull a mark far out, and the centre too.", "The shares of the highest filled and the lowest empty state are means over any states that are degenerate with them. Those within 0.3 eV can differ, since a flatter band nearby can outweigh that state.", "The rest of the states lies in shells that aren't named, such as most elements' outer s, or in no orbital, as between the atoms.", "These states are calculated without spin–orbit coupling, which would split I 5p.", "The remaining notes are on the crystal's structure and ground state.", "In a crystal of molecules, the gap in r²SCAN+rVV10 was typically 35 to 45% narrower than by G₀W₀ in our tests."], "caution": "Some of these results are doubtful; see the notes after them.", "structure": {"cell": {"a": 11.414, "b": 12.785, "c": 4.217}, "sites": [["C", "4a", 0.0586, 0.1102, 0], ["C", "4a", 0.1097, 0.2589, 0.2716], ["C", "4a", 0.1747, 0.09, 0.9254], ["C", "4a", 0.2298, 0.2462, 0.2097], ["C", "4a", 0.2393, 0.6584, 0.5304], ["H", "4a", -0.0126, 0.0602, 0.9218], ["H", "4a", 0.1102, 0.8012, 0.7585], ["H", "4a", 0.1479, 0.6453, 0.4731], ["H", "4a", 0.1981, 0.0212, 0.789], ["O", "4a", 0.195, 0.8161, 0.8213], ["N", "4a", 0.0279, 0.1941, 0.1717], ["I", "4a", 0.0561, 0.3923, 0.5265]], "relaxed_in": "r²SCAN+rVV10", "starting_structure": "a measured one from the Crystallography Open Database"}, "values": {"filled_shells": {"C 2p": {"electrons_per_atom": 2.7, "centre_eV": -5.06, "lower_mark_eV": -9.7, "upper_mark_eV": -0.9}, "H 1s": {"electrons_per_atom": 0.6, "centre_eV": -6.34, "lower_mark_eV": -10.4, "upper_mark_eV": -3.4}, "O 2p": {"electrons_per_atom": 4.7, "centre_eV": -4.6, "lower_mark_eV": -9.3, "upper_mark_eV": -0.8}, "N 2p": {"electrons_per_atom": 3.5, "centre_eV": -4.5, "lower_mark_eV": -10.1, "upper_mark_eV": -1.2}, "I 5p": {"electrons_per_atom": 4.9, "centre_eV": -1.64, "lower_mark_eV": -4.7, "upper_mark_eV": -0.5}}, "shares_within_0.3_eV_of_the_valence_band_top_percent": {"C 2p": 55, "I 5p": 23, "O 2p": 19, "N 2p": 1, "the rest": 2}, "shares_within_0.3_eV_of_the_conduction_band_bottom_percent": {"C 2p": 63, "N 2p": 23, "I 5p": 5, "H 1s": 1, "the rest": 9}, "shares_of_the_highest_filled_state_percent": {"C 2p": 57, "I 5p": 20, "O 2p": 19, "N 2p": 1, "the rest": 2}, "shares_of_the_lowest_empty_state_percent": {"C 2p": 60, "N 2p": 21, "I 5p": 7, "H 1s": 1, "the rest": 11}}, "ground_state": {"method": "r²SCAN+rVV10", "program": "our DFT code", "energy_above_hull_meV_per_atom": 312, "magnetic_order": "none"}, "notes_on_the_results": {"notes": ["What a shell has below the lowest energy that is counted, as in the 2s bands of N, O and F, is left out, so its count can be short. That limit may run through a band here, so the marks and centres of H 1s and N 2p may depend on it."]}, "run_times": {"this_property": ["Our DFT code, r²SCAN+rVV10 single point with density of states (48 atoms, 54 k-points, 325-point k-mesh for the density of states): 2.1 min on 16 vCPUs (AMD EPYC)."]}}